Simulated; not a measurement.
{"formula": "C19H16FeOS", "space_group": "P1", "property": "relaxed structure and formation energy", "method": {"name": "r²SCAN+rVV10", "program": "dft", "known_error": "On molecular and organic crystals with hydrogen in our tests, none with a Hubbard U, it put 14 formation energies 0.1 eV per atom below their measured enthalpies, and made volumes 5% too small, on average. Its competing phases and elements may have used any of our builds. Put on one zero, their energies agreed within 0.13 meV per atom in nine of ten, but about one magnetic run in fifty ended in another state."}, "notes": ["The hull is built from a list of measured and predicted phases of these elements, in the same method. Most of those were relaxed by a learned potential and then loosely by DFT, which in a few left the potential's cell as it was.", "In our tests the cohesive energies of 22 transition metals missed by 0.4 eV per atom on average, and a compound carries its elements' errors in proportion.", "The formation energy leaves out zero-point energy, which matters with so much hydrogen.", "The cohesive energy is relative to free atoms, and not to free molecules.", "An organic compound can lie far above the hull and still keep, since its bonds change only over high barriers.", "The groups are judged by their atoms' distances, and leave out bonds to metals.", "A label such as Fe1 counts that element's sites, in the structure's order.", "Our list of phases has no other structure of this formula, so none was compared.", "In a crystal of molecules, the gap in r²SCAN+rVV10 was typically 35 to 45% narrower than by G₀W₀ in our tests."], "structure": {"cell": {"a": 7.379, "b": 9.562, "c": 11.251, "alpha": 96.63, "beta": 103.26, "gamma": 109.25}, "sites": [["Fe", "1a", -0.0061, -0.0018, -0.0028], ["Fe", "1a", 0.287, 0.5421, 0.5981], ["H", "1a", 0.0506, 0.6987, 0.6554], ["H", "1a", 0.0943, 0.3533, 0.3637], ["H", "1a", 0.1308, 0.2775, 0.1582], ["H", "1a", 0.1517, 0.2773, 0.6859], ["H", "1a", 0.1372, 0.6497, 0.3925], ["H", "1a", 0.1661, 0.7332, 0.075], ["H", "1a", 0.1821, 0.9724, 0.6544], ["H", "1a", 0.2068, 0.6147, 0.181], ["H", "1a", 0.3113, 0.2043, 0.9357], ["H", "1a", 0.3328, 0.936, 0.9781], ["H", "1a", 0.4014, 0.7903, 0.1912], ["H", "1a", 0.4133, 0.7672, 0.8154], ["H", "1a", 0.4366, 0.3378, 0.4945], ["H", "1a", 0.4777, 0.1524, 0.1467], ["H", "1a", 0.5043, 0.8143, 0.5451], ["H", "1a", 0.4919, 0.603, 0.2744], ["H", "1a", 0.5446, 0.0653, 0.7514], ["H", "1a", 0.6268, 0.4131, 0.7109], ["H", "1a", 0.6144, 0.8509, 0.0247], ["H", "1a", 0.6913, 0.6228, 0.61], ["H", "1a", 0.7197, 0.8506, 0.7644], ["H", "1a", 0.7608, 0.5098, 0.3441], ["H", "1a", 0.7231, 0.8498, 0.4057], ["H", "1a", 0.7825, 0.1486, 0.6262], ["H", "1a", 0.7386, 0.15, 0.0233], ["H", "1a", 0.9218, 0.4234, 0.1946], ["H", "1a", 0.8941, 0.7776, 0.4918], ["H", "1a", 0.8789, 0.9509, 0.558], ["H", "1a", 0.8836, 0.3958, 0.5742], ["H", "1a", 0.9233, 0.7952, 0.1604], ["H", "1a", 0.933, 0.1524, 0.8086], ["H", "1a", 0.9677, 0.7188, 0.8716], ["C", "1a", 0.0089, 0.8376, 0.8693], ["C", "1a", 0.0272, 0.4574, 0.6423], ["C", "1a", 0.033, 0.1603, 0.1427], ["C", "1a", 0.0948, 0.0438, 0.1875], ["C", "1a", 0.1154, 0.6179, 0.6846], ["C", "1a", 0.1675, 0.395, 0.7001], ["C", "1a", 0.1913, 0.0945, 0.9033], ["C", "1a", 0.2025, 0.9529, 0.9251], ["C", "1a", 0.2056, 0.0048, 0.4714], ["C", "1a", 0.2273, 0.4494, 0.4153], ["C", "1a", 0.2498, 0.6054, 0.4313], ["C", "1a", 0.2762, 0.6939, 0.1273], ["C", "1a", 0.2816, 0.0081, 0.5972], ["C", "1a", 0.2942, 0.0704, 0.2699], ["C", "1a", 0.3087, 0.6546, 0.7687], ["C", "1a", 0.3374, 0.0542, 0.3982], ["C", "1a", 0.3422, 0.5172, 0.7795], ["C", "1a", 0.4092, 0.4409, 0.486], ["C", "1a", 0.4454, 0.6931, 0.5123], ["C", "1a", 0.4663, 0.127, 0.2362], ["C", "1a", 0.4869, 0.5678, 0.0811], ["C", "1a", 0.4889, 0.0611, 0.6525], ["C", "1a", 0.5165, 0.4962, 0.8582], ["C", "1a", 0.5437, 0.5914, 0.5462], ["C", "1a", 0.5448, 0.103, 0.457], ["C", "1a", 0.557, 0.5654, 0.2062], ["C", "1a", 0.5699, 0.5137, 0.9924], ["C", "1a", 0.6225, 0.1079, 0.5836], ["C", "1a", 0.637, 0.44, 0.8086], ["C", "1a", 0.7124, 0.5131, 0.2462], ["C", "1a", 0.7295, 0.4653, 0.0377], ["C", "1a", 0.7613, 0.9347, 0.0727], ["C", "1a", 0.8022, 0.4643, 0.1636], ["C", "1a", 0.8269, 0.0928, 0.0724], ["C", "1a", 0.8699, 0.8803, 0.4715], ["C", "1a", 0.8776, 0.9075, 0.8119], ["C", "1a", 0.9259, 0.9045, 0.1429], ["C", "1a", 0.9903, 0.0663, 0.8336], ["O", "1a", 0.0091, 0.9585, 0.4111], ["O", "1a", 0.3424, 0.6219, 0.037], ["S", "1a", 0.6812, 0.1602, 0.3531], ["S", "1a", 0.816, 0.4074, 0.9173]], "relaxed_in": "r²SCAN+rVV10", "before_relaxation": {"source": "a measured one from the Crystallography Open Database", "space_group": "P1", "cell": {"a": 7.549, "b": 9.734, "c": 11.35, "alpha": 96.45, "beta": 103.36, "gamma": 110.03}, "sites": [["Fe", "1a", 0, 0, 0], ["Fe", "1a", 0.2869, 0.5429, 0.5986], ["H", "1a", 0.0671, 0.6898, 0.6663], ["H", "1a", 0.108, 0.3712, 0.3677], ["H", "1a", 0.1229, 0.2612, 0.1635], ["H", "1a", 0.1429, 0.2938, 0.6876], ["H", "1a", 0.1551, 0.6449, 0.398], ["H", "1a", 0.1657, 0.7202, 0.0799], ["H", "1a", 0.1972, 0.9818, 0.6463], ["H", "1a", 0.2197, 0.6082, 0.1786], ["H", "1a", 0.3025, 0.1861, 0.9308], ["H", "1a", 0.311, 0.9362, 0.9661], ["H", "1a", 0.3987, 0.7802, 0.1846], ["H", "1a", 0.4041, 0.7503, 0.8117], ["H", "1a", 0.4251, 0.355, 0.4878], ["H", "1a", 0.4634, 0.1395, 0.1571], ["H", "1a", 0.4979, 0.7964, 0.5361], ["H", "1a", 0.4998, 0.5945, 0.2621], ["H", "1a", 0.5396, 0.0666, 0.7361], ["H", "1a", 0.6095, 0.4192, 0.7195], ["H", "1a", 0.6424, 0.8658, 0.0381], ["H", "1a", 0.6656, 0.6187, 0.5926], ["H", "1a", 0.7478, 0.8649, 0.7713], ["H", "1a", 0.7519, 0.5088, 0.3258], ["H", "1a", 0.7547, 0.8632, 0.4235], ["H", "1a", 0.7556, 0.1383, 0.6178], ["H", "1a", 0.7627, 0.144, 0.0391], ["H", "1a", 0.897, 0.4303, 0.1871], ["H", "1a", 0.8967, 0.8002, 0.4836], ["H", "1a", 0.8977, 0.9432, 0.5466], ["H", "1a", 0.9041, 0.4077, 0.5883], ["H", "1a", 0.9289, 0.8109, 0.1593], ["H", "1a", 0.951, 0.1421, 0.8108], ["H", "1a", 0.9692, 0.738, 0.8684], ["C", "1a", 0.0075, 0.8418, 0.8688], ["C", "1a", 0.0316, 0.461, 0.6446], ["C", "1a", 0.0407, 0.1583, 0.1479], ["C", "1a", 0.0992, 0.0442, 0.1905], ["C", "1a", 0.1233, 0.6193, 0.6883], ["C", "1a", 0.1655, 0.3972, 0.7004], ["C", "1a", 0.1942, 0.0927, 0.9039], ["C", "1a", 0.1986, 0.9529, 0.9234], ["C", "1a", 0.2107, 0.0096, 0.4734], ["C", "1a", 0.224, 0.4531, 0.4157], ["C", "1a", 0.2504, 0.6063, 0.4327], ["C", "1a", 0.2773, 0.6855, 0.1254], ["C", "1a", 0.2842, 0.013, 0.5973], ["C", "1a", 0.2959, 0.0704, 0.2723], ["C", "1a", 0.3116, 0.6529, 0.7699], ["C", "1a", 0.3388, 0.0566, 0.3999], ["C", "1a", 0.3405, 0.5164, 0.7794], ["C", "1a", 0.4008, 0.444, 0.4828], ["C", "1a", 0.4413, 0.6906, 0.5097], ["C", "1a", 0.4633, 0.1228, 0.238], ["C", "1a", 0.4846, 0.563, 0.0791], ["C", "1a", 0.4892, 0.063, 0.6505], ["C", "1a", 0.51, 0.493, 0.8564], ["C", "1a", 0.535, 0.5914, 0.5411], ["C", "1a", 0.5411, 0.1032, 0.4571], ["C", "1a", 0.5549, 0.5611, 0.203], ["C", "1a", 0.5637, 0.5101, 0.9905], ["C", "1a", 0.6176, 0.1066, 0.5814], ["C", "1a", 0.6246, 0.4378, 0.8059], ["C", "1a", 0.7066, 0.5103, 0.2408], ["C", "1a", 0.7185, 0.4627, 0.0336], ["C", "1a", 0.7721, 0.9371, 0.0775], ["C", "1a", 0.792, 0.4625, 0.1596], ["C", "1a", 0.8391, 0.093, 0.0782], ["C", "1a", 0.8791, 0.886, 0.4721], ["C", "1a", 0.8839, 0.9129, 0.8147], ["C", "1a", 0.9323, 0.9062, 0.1458], ["C", "1a", 0.9974, 0.068, 0.8364], ["O", "1a", 0.0158, 0.9655, 0.4138], ["O", "1a", 0.3417, 0.6158, 0.0351], ["S", "1a", 0.6754, 0.1564, 0.3534], ["S", "1a", 0.8006, 0.4045, 0.9134]]}}, "values": {"formation_energy_eV_per_atom": -0.006, "energy_above_hull_meV_per_atom": 226, "cohesive_energy_eV_per_atom": 5.13, "band_gap_eV": 2.73, "gap_is_direct": true, "least_direct_gap_eV": 2.73, "density_g_per_cm3": 1.62, "volume_Å3_per_atom": 9.39, "magnetic_order": "none", "covalent_groups_of_non_metals_per_formula_unit": {"C14H11OS": 1, "C5H5": 1}, "dimensions_of_bonding": 0, "is_polar": true, "nearest_neighbours_Å": {"H–C": 1.08, "C–O": 1.35, "C–C": 1.37, "C–S": 1.72, "Fe–C": 2.02}, "neighbours": {"Fe1 and Fe2": "10 C at 2.02 to 2.05 Å", "H1, H2, H3, H4, H5, H6, H7, H8, H9, H10, H11, H12, H13, H14, H15, H16, H17, H18, H19, H20, H21, H22, H23, H24, H25, H26, H27, H28, H29, H30, H31 and H32": "1 C at 1.08 to 1.10 Å", "C1, C2, C3, C5, C6, C7, C8, C10, C11, C15, C18, C19, C24, C32, C34, C36, C37 and C38": "1 H at 1.08 Å, 2 C at 1.42 to 1.44 Å (C–C–C 108°) and 1 Fe at 2.02 to 2.04 Å", "C4 and C17": "3 C at 1.43 to 1.47 Å and 1 Fe at 2.04 to 2.05 Å", "C9 and C21": "1 O at 1.35 Å and 2 C at 1.39 to 1.42 Å", "C12 and C35": "3 H at 1.09 to 1.10 Å and 1 O at 1.42 to 1.43 Å", "C13, C22, C26, C28, C30 and C33": "1 H at 1.08 to 1.09 Å and 2 C at 1.38 to 1.40 Å (C–C–C 118 to 121°)", "C14, C16, C23 and C27": "3 C at 1.37 to 1.47 Å", "C20 and C29": "1 H at 1.08 Å, 1 C at 1.37 Å and 1 S at 1.72 Å (C–C–S 114°)", "C25 and C31": "2 C at 1.40 to 1.41 Å (123° apart) and 1 S at 1.73 Å", "O1 and O2": "2 C at 1.35 to 1.43 Å (117 to 118° apart)", "S1 and S2": "2 C at 1.72 to 1.73 Å (91° apart)"}, "lowest_mixture_of_other_formulas": [{"formula": "CH4", "space_group": "I-43m", "share_of_atoms": 0.504, "formation_energy_eV_per_atom": -0.258, "structure_is_from": "the Materials Project"}, {"formula": "C", "share_of_atoms": 0.399}, {"formula": "FeS2", "space_group": "Pnnm", "share_of_atoms": 0.04, "formation_energy_eV_per_atom": -0.57, "structure_is_from": "the Materials Project"}, {"formula": "Fe3O4", "space_group": "Fd-3m", "share_of_atoms": 0.031, "formation_energy_eV_per_atom": -1.677, "structure_is_from": "the Materials Project"}, {"formula": "H2O", "space_group": "R-3", "share_of_atoms": 0.026, "formation_energy_eV_per_atom": -1.067, "structure_is_from": "the Materials Project"}], "energy_above_that_mixture_meV_per_atom": 226}, "measured": ["Measured at 150 K: a = 7.549 Å, b = 9.734 Å, c = 11.350 Å, α = 96.45°, β = 103.36° and γ = 110.03° (CrystEngComm, 2011; COD 7205369). The relaxed volume is 4.3% smaller. In the measured cell, the relaxed fractional coordinates put every atom but H within 0.11 Å of its measured place, and every H within 0.26 Å. A measured place of H is often rough, above all where it was found with X-rays, which hardly see H and put it too near the atom that it is bonded to."], "notes_on_the_results": {"notes": ["DFT reaches this structure both by itself and after a learned potential has taken the relaxation's first steps. No distortion of lower symmetry was looked for, except any that an order of spins or orbitals brings, so the crystal may be unstable against one.", "The strongest bonds, judged by their lengths, form separate FeH₁₆C₁₉OS groups, and the shortest contact between those is H–H at 2.09 Å. Between atoms other than H it is C–C at 3.19 Å.", "The formation energy is relative to ferromagnetic bcc Fe, H₂ molecules, graphite, O₂ molecules and orthorhombic S₈.", "The FeS₂ in the mixture lies 7 meV per atom below its usual form, which is in space group Pa-3 (COD 7700358).", "No moments survive from a start with parallel spins.", "The band gap is direct, at the zone-boundary point k = (0.5, 0, 0). Here k is in the reciprocal axes of the conventional cell."]}, "run_times": {"relaxation_and_ground_state": ["The learned potential PET-OMat, first guess at the structure, which DFT may not use (76 atoms): 66 s on 4 vCPUs (Intel Xeon).", "r²SCAN+rVV10 single point, 2 runs (76 atoms, spin-polarised): 36 s (12 k-points) and 41 s (18 k-points) on 16 vCPUs (AMD EPYC).", "r²SCAN+rVV10 relaxation, 4 runs (76 atoms): from 24 s (18 k-points, 2 steps) to 1.7 min (60 k-points, 2 steps) on 16 vCPUs, summing to 4.3 min.", "r²SCAN+rVV10 single point with band energies, 2 runs (76 atoms, 18 k-points): 83 s (bands at 95 k-points) and 1.7 min (bands at 31 k-points) on 16 vCPUs.", "Together these used 2.4 vCPU-hours."]}}